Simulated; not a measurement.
{"formula": "AcCr4Se8", "space_group": "R-3m", "property": "Bader charges", "method": {"name": "r²SCAN+rVV10, with Bader's analysis of the density", "program": "our DFT code", "known_error": "In our tests on over 100 crystals, our DFT code's and VASP's mean charges of an element differed by 0.01 e in the median, and by about 0.3 e at most, in perchlorates, where our DFT code's match a calculation with all the electrons."}, "notes": ["Sites are numbered by element in the order of the structure's list, and are given only where an element's atoms differ by 0.05 e or more.", "A Bader charge is not an oxidation state: in a salt it's usually smaller, and in an alloy it also counts how the atoms share the space.", "Our own script averages the atoms' charges, and gives any maximum of the density on a bond between two like atoms of a non-metal or metalloid to those atoms.", "Electrons between the atoms, as in an electride, count as an atom's unless the density has a maximum there.", "The values leave out spin–orbit coupling.", "The remaining notes are on the crystal's structure and ground state.", "Without a U, r²SCAN+rVV10 can turn an insulating sulfide or selenide with moments into a metal, as r²SCAN did GaV₄S₈ in our tests, though most such metals had no gap in HSE06 either.", "r²SCAN+rVV10 can give a metal moments that are too large, or that the real one lacks, and can choose the wrong order."], "caution": "The crystal's structure or ground state is in some doubt; see the notes after the results.", "values": {"mean_charges_e": {"Cr": 1.25, "Ac": 2.07, "Se": -0.88}, "charges_of_unlike_sites_e": {"Cr1": 1.29, "Cr2": 1.24, "Se1": -0.77, "Se2": -0.92}, "mean_basin_volumes_Å3": {"Cr": 10.5, "Ac": 26.8, "Se": 31.8}}, "structure": {"cell": {"a": 7.259, "c": 21.41}, "sites": [["Cr", "3a", 0, 0, 0], ["Cr", "9e", 0.5, 0, 0], ["Ac", "3b", 0, 0, 0.5], ["Se", "6c", 0, 0, 0.2661], ["Se", "18h", 0.1629, 0.8371, 0.0659]], "relaxed_in": "r²SCAN+rVV10", "starting_structure": "a calculated one from the Alexandria database"}, "ground_state": {"method": "r²SCAN+rVV10", "program": "our DFT code", "energy_above_hull_meV_per_atom": 70, "magnetic_order": "ferromagnetic", "kind_of_order_is_decided_in_this_method": false}, "notes_on_the_results": {"notes": ["The remaining notes are on the crystal's structure and ground state.", "The magnetic order is undecided, since the lowest states are too close to rank with confidence.", "The ground state's Fermi level lies about 0.3 eV below a gap of about 0.7 eV, with 1 hole between them for every 13 atoms."]}, "run_times": {"this_property": ["Our DFT code, r²SCAN+rVV10 single point with Bader charges (13 atoms, 400 k-points, spin-polarised): 1.8 min on 16 vCPUs (Intel Xeon)."]}}